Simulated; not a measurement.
{"formula": "Ba3ZnGa", "space_group": "Cmcm", "property": "orbital make-up of the electronic states", "method": {"name": "r²SCAN+rVV10, with Löwdin's projections of the states", "program": "our DFT code", "known_error": "In our tests on 61 crystals, our DFT code and VASP agreed within 0.05 eV on a centre and 1 point on a share nine times in ten, but another choice of orbitals often changes a share by 10 to 60% of itself, and typically moves a centre by 0.1 eV, or by 0.3 for an early metal's d and 0.7 for a metal's p."}, "notes": ["Our DFT code projects the states on free atoms' orbitals, made orthogonal by Löwdin's method, and our own script averages over energy, so counts and shares are approximate.", "A shell's centre is the mean energy of the middle 80% of its filled states, over all its element's atoms, and its marks are the means around their 10% and 90% points. Its count includes its share of the bonds, so a formally empty shell has one too.", "In our tests against measurement (in arXiv:1505.05245 and arXiv:2007.11150), r²SCAN put the d states of Zn and Cd 1.6 to 3.2 eV too high.", "Energies are from the Fermi level, and states are counted down to −17 eV. A shell may have gaps between its marks, so its centre is a mean and needn't be a level. Weight in a distant band can pull a mark far out, and the centre too.", "Densities of states are of both spins, and are converged to about 5%, except beside narrow peaks and in dips. Those at the Fermi level are averaged over about 0.1 eV, so beside a steep edge they take in its tail.", "The rest of the states lies in shells that aren't named, such as most elements' outer s, or in no orbital, as between the atoms. Most metals' empty p shells aren't projected on, so their neighbours' counts and shares take in part of that weight.", "The empty d shell of Ba is projected on for the shares, and not for the counts.", "The d shell of Ba is wide enough to take in part of the neighbours' states, so its weight at the Fermi level can be too high.", "These states are calculated without spin–orbit coupling, which would split Ba 5p."], "structure": {"cell": {"a": 5.791, "b": 23.057, "c": 5.791}, "sites": [["Ba", "4c", 0, 0.0808, 0.25], ["Ba", "4c", 0, 0.2494, 0.25], ["Ba", "4c", 0, 0.4172, 0.25], ["Zn", "4c", 0, 0.6617, 0.25], ["Ga", "4c", 0, 0.8391, 0.25]], "relaxed_in": "r²SCAN+rVV10", "starting_structure": "a calculated one from the Alexandria database"}, "values": {"filled_shells": {"Ba 5p": {"electrons_per_atom": 6.0, "centre_eV": -14.17, "lower_mark_eV": -14.6, "upper_mark_eV": -13.8}, "Zn 3d": {"electrons_per_atom": 10.0, "centre_eV": -7.29, "lower_mark_eV": -7.3, "upper_mark_eV": -7.3}, "Ga 4s": {"electrons_per_atom": 1.7, "centre_eV": -5.51, "lower_mark_eV": -5.9, "upper_mark_eV": -4.3}, "Ga 4p": {"electrons_per_atom": 3.3, "centre_eV": -0.85, "lower_mark_eV": -4.1, "upper_mark_eV": -0.3}}, "states_at_the_fermi_level_per_eV_per_atom": 0.61, "mean_states_per_eV_per_atom_in_ranges_from_the_fermi_level": {"−1.5 to 0 eV": 0.87, "−0.3 to 0 eV": 0.65, "0 to 0.3 eV": 0.62, "0 to 1.5 eV": 0.95}, "shares_at_the_fermi_level_percent": {"Ba 5d": 59, "Ga 4p": 23, "Ga 4s": 1, "the rest": 17}, "states_at_the_fermi_level_per_eV_per_atom_of_its_element": {"Ba 5d": 0.59, "Zn 3d": 0.006, "Ga 4s": 0.02, "Ga 4p": 0.7}}, "ground_state": {"method": "r²SCAN+rVV10", "program": "our DFT code", "energy_above_hull_meV_per_atom": 24, "magnetic_order": "none"}, "notes_on_the_results": {"notes": ["Within 1.5 eV of the Fermi level the density of states, per eV and atom and averaged over about 0.1 eV, is highest (1.46) at +1.30 eV. Within 1.5 eV of the Fermi level it is lowest (0.34) at the lower end of that range."]}, "run_times": {"this_property": ["Our DFT code, r²SCAN+rVV10 single point with density of states, 2 runs (10 atoms, 294 k-points, 12×12×12 k-mesh for the density of states): 59 to 70 s each on 16 vCPUs (AMD EPYC).", "Of these, the runs added for the analysis of the shells (methods run: r²SCAN+rVV10) used 16 vCPU-minutes.", "Of these, the runs added for the analysis of the Fermi level (methods run: r²SCAN+rVV10) used 19 vCPU-minutes.", "A calculation may also rest on runs that weren't added for it."]}}